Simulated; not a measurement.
{"step": "TiBr* + H* → Ti* + HBr*", "face": "C54-TiSi₂(111)", "about": "Part of a network of reactions for the thermal atomic layer deposition of TiSi2 on itself. The slab was cut from the crystal at rev-vdW-DF2's lattice (a = 4.805, b = 8.267, c = 8.541 Å), and is 6.9 Å thick, with its lowest 42% of atoms held and Si outermost. In rev-vdW-DF2 it had the lowest surface energy of 26 endings of 9 low-index faces that aren't polar, each in its smallest cell, at chemical potentials midway between those of the film's equilibria with its two neighbouring solids. In rev-vdW-DF2's tests of this slab with Cl, CO and an adatom, a finer k-mesh than the energies' moved an energy of adsorption by up to 0.01 eV (1.1%), a wider cell (where the site was the same) by 0.006 eV (0.5%), and more held layers by 0.04 eV (3.5%), where the percentages are of those energies' mean size. The film is taken to be this form of the crystal, though it may grow in another, or be amorphous.", "method": "Plane-wave PAW DFT in our DFT code. rev-vdW-DF2 made the structures and vibrations, from starts that learned potentials proposed, and r²SCAN+rVV10, optB88-vdW and RPBE are single points on those structures. optB88-vdW is close kin to rev-vdW-DF2, so their agreement shows little, and RPBE has no dispersion, so it binds large fragments too weakly. A star marks what is adsorbed. Each fragment is alone in its cell on a clean face, where a film that grows is crowded and rough. Energies are electronic, with no zero-point energy unless they say so. The slab is Ti24Si48, with its lowest 30 atoms held, in a cell of 1.36 nm² by 22.5 Å, with a dipole correction. Its k-mesh is 2×2 shifted for structures and 3×3 for energies, which are extrapolated from a Gaussian smearing of 0.2 eV. Each energy had a search for lower electronic states. rev-vdW-DF2's also tested for a magnet, and the other methods have spin only where it found one. Wavenumbers are with the slab held still, so by the reduced mass the stretch of a bond to one of its atoms is too low, by up to about half where that atom is much the lighter. Reactants and products are each at their lowest found, and apart, from runs that aren't among those timed here. Atoms count as bonded within 1.22 times the sum of their covalent radii plus 0.1 Å, and hollows of different stacking aren't told apart.", "search": "The learned potential PET-MAD began 18 scans and 40 guesses with the bonds half made, and refined the lowest, which it also tried at 24 other places. Another learned potential climbed from 32 copies of the lowest tops. DFT tried 4 of the lowest paths, and a lower one may exist. Moves between sites and conformers are taken to be faster than the step. One calculator jumped between all these structures, which is the likely cause of any warning on its trajectory's energy.", "known_errors": ["Against 15 barriers of small molecules on Ru, Rh, Ir and NiAl, derived from measurements (three are those of functionals that match molecular beams, one of them RPBE), the mean absolute error was 0.41 eV (46% of the mean size) in rev-vdW-DF2, 0.50 (55%) in r²SCAN+rVV10, 0.35 (39%) in optB88-vdW and 0.16 (18%) in RPBE. On average rev-vdW-DF2 put the 7 from the gas 0.56 eV (77%) too low, the 5 splittings on the surface 0.29 eV (31%) too low and the 3 recombinations 0.28 eV (22%) too high. In rev-vdW-DF2, 29 differences between them of over 0.2 eV (0.87 on average) were 58% off, and 86% had the right sign. So rev-vdW-DF2 missed our pass mark (0.2 eV and 25%, with differences under 50% off and 85% right in sign). RPBE met it. Trends between faces are barely tested. No measured case had a halogen, a precursor or a large ligand, or was on Mo or a silicide.", "In all 26 whole reactions that were checked against tabulated enthalpies (of metal halides, carbonyls and RuO₄), all four methods put the way from the gaseous precursor to the film too far uphill, by a mean 1.6 to 1.9 eV a molecule (47% to 57% of the mean size). Their spread doesn't show this error, and how it's shared among the steps is unknown.", "A random 162 steps were searched again on PET-MAD alone, about three times as hard and from another seed. In rev-vdW-DF2 its top was over 0.1 eV lower (about 14% of a typical barrier) in 24, and that much higher in 11. Only 10 of the lower ones were converged saddles that lead to the products, and those were at most 0.5 eV lower.", "As a test of the program alone, VASP made r²SCAN+rVV10 single points on the same structures for 1099 steps of smaller fragments without spin. Its barriers differed from our DFT code's by a mean 0.004 eV (0.6% of their mean size), and by at most 0.03."], "outcome": "The top is a saddle that was converged on DFT's forces, with a negative curvature along its mode. DFT relaxations from its two sides gave the structures before and after it. Those could stop at 0.05 eV/Å, so either may be a shelf and no true minimum.", "top_above_the_reactants_eV": {"rev-vdW-DF2": 2.18, "r²SCAN+rVV10": 2.23, "optB88-vdW": 2.22, "RPBE": 2.07, "range": "0.16 eV, 7% of their mean size (0.05 eV without RPBE)"}, "reaction_energy_eV": {"rev-vdW-DF2": 2.22, "r²SCAN+rVV10": 2.28, "optB88-vdW": 2.26, "RPBE": 2.12, "range": "0.16 eV, 7% of their mean size (0.06 eV without RPBE)", "signs": "agree"}, "rates": {"about": "By transition-state theory, at kT/h over the highest in free energy of the top and the two sides, with no tunnelling, diffusion or count of equivalent paths. Where two fragments meet, a constant is per site, and is to be multiplied by both coverages. The adsorbate's atoms vibrate harmonically on a rigid slab, with imaginary modes and those under 50 cm⁻¹ raised to that, which understates the entropy of what is loosely bound.", "°C": [200, 300, 400], "forward": {"rev-vdW-DF2_zero_point_change_to_the_top_eV": -0.03, "rev-vdW-DF2_prefactor_over_the_top_at_300_°C_per_s": "1.0e+13", "log10_rate_constant_per_s": {"rev-vdW-DF2": [-10.0, -5.9, -3.1], "r²SCAN+rVV10": [-10.5, -6.3, -3.4], "optB88-vdW": [-10.4, -6.3, -3.4], "RPBE": [-8.8, -5.0, -2.2], "range": [1.7, 1.3, 1.2], "range_without_RPBE": [0.5, 0.4, 0.3]}}, "backward": {"rev-vdW-DF2_zero_point_change_to_the_top_eV": 0.0, "rev-vdW-DF2_prefactor_over_the_top_at_300_°C_per_s": "1.4e+12", "log10_rate_constant_per_s": {"rev-vdW-DF2": [12.6, 12.5, 12.5], "r²SCAN+rVV10": [12.7, 12.6, 12.5], "optB88-vdW": [12.5, 12.5, 12.4], "RPBE": [12.7, 12.6, 12.5], "range": [0.2, 0.1, 0.1], "range_without_RPBE": [0.2, 0.1, 0.1]}}}, "in_rev-vdW-DF2": {"apart": {"TiBr*": "Ti to 4 Si and 2 Ti", "H*": "H to 1 Si and 1 Ti", "Ti*": "Ti to 4 Si and 2 Ti", "HBr*": "no bond to the slab"}, "along_the_path": {"before": {"eV_against_the_top_on_the_structures_mesh": -2.03, "parting_Ti1–Br2_Å": 2.37, "forming_Br2–H3_Å": 3.27, "bonded": "Ti to 4 Si and 2 Ti; H to 1 Si and 1 Ti"}, "top": {"eV_against_the_top_on_the_structures_mesh": 0.0, "parting_Ti1–Br2_Å": 4.08, "forming_Br2–H3_Å": 1.46, "bonded": "Ti to 4 Si and 2 Ti"}, "after": {"eV_against_the_top_on_the_structures_mesh": -0.01, "parting_Ti1–Br2_Å": 4.5, "forming_Br2–H3_Å": 1.48, "bonded": "Ti to 4 Si and 2 Ti"}}, "at_the_top": {"bonds_to_the_slab_Å": {"Ti1–Ti(s)": [2.53, 3.26], "Ti1–Si(s)": [2.57, 2.58, 2.65, 2.68]}, "own_bonds_Å": {"Br2–H3": 1.46}, "bader_charge_e": 0.91, "bader_charges_e": {"Ti1": 0.99, "Br2": -0.2, "H3": 0.13}, "work_function_eV": {"clean": 4.68, "with_it": 4.56}, "d_band_centre_of_the_bonded_atoms_when_clean_eV": 1.08, "moment_of_the_cell_μB": 0.71, "largest_move_of_a_slab_atom_Å": 0.17, "wavenumbers_cm-1": "16i 15 43 173 196 210 256 313 2166", "structure_Å": "Ti1 0.00 0.00 0.59; Br2 -1.38 -2.97 3.03; H3 -1.35 -3.82 1.84; Ti(s) -0.15 0.14 -1.94; Ti(s) 2.79 -0.58 -1.00; Si(s) 1.63 1.69 -0.47; Si(s) -1.13 -2.08 -0.61; Si(s) -1.95 1.59 0.08; Si(s) 1.22 -2.33 0.05"}}, "notes": ["In rev-vdW-DF2, r²SCAN+rVV10, optB88-vdW, RPBE the top lies below the reactants or the products, so the barrier is only the rise to the higher of those."], "run_times": ["a search for a fragment's poses with the learned potential PET-MAD (74 atoms): 185 s on 16 vCPUs (AMD EPYC).", "a search for a step's saddles with the learned potential PET-MAD (75 atoms): 2,035 s on 16 vCPUs (AMD EPYC).", "rev-vdW-DF2 search for a saddle and its ends in our DFT code, with the learned potential PET-MAD choosing the steps, 2 runs (75 atoms): 804 to 2,265 s each on 16 vCPUs (AMD EPYC).", "rev-vdW-DF2 relaxation of a slab in our DFT code (72 atoms): 25 s on 16 vCPUs (AMD EPYC).", "rev-vdW-DF2 single point on a slab in our DFT code, with a search for lower electronic states, 3 runs (72 to 75 atoms): 15 to 239 s each on 16 vCPUs (AMD EPYC).", "r²SCAN+rVV10 single point on a slab in our DFT code, with a search for lower electronic states, 2 runs (72 to 75 atoms): 68 to 255 s each on 16 vCPUs (AMD EPYC).", "optB88-vdW single point on a slab in our DFT code, with a search for lower electronic states, 2 runs (72 to 75 atoms): 23 to 209 s each on 16 vCPUs (AMD EPYC).", "RPBE single point on a slab in our DFT code, with a search for lower electronic states, 2 runs (72 to 75 atoms): 31 to 142 s each on 16 vCPUs (AMD EPYC).", "searches for saddles and their ends with a learned potential, and not DFT (75 atoms): 33 s on one shared H100.", "rev-vdW-DF2 force constants of an adsorbate by finite differences in our DFT code (75 atoms): 440 s on 16 vCPUs (AMD EPYC)."]}